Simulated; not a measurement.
{"formula": "BeZnSn2As4", "space_group": "I-4", "property": "point defect", "of": {"defect": "interstitial H"}, "method": {"name": "r²SCAN supercell at one k-point, searched from several starting structures in PBEsol, corrected for its size, and set against HSE06's band edges", "program": "VASP 6.6.1, with our DFT code for the band edges and the permittivity, and pydefect 0.10.1 for the correction", "known_error": "Hydrogen's levels were 0.07 eV from measured ones on average in eight semiconductors; formation energies were 0.5 eV off for Schottky and Frenkel pairs, nearly all in halides, and a like calculation of neutral oxygen vacancies was 0.8 eV off."}, "notes": ["Charges from +1 to −1 were calculated, in a supercell of 48 atoms whose images lie 10.7 Å apart. There, at one mean-value k-point, away from Γ, VASP relaxed nine defect structures with PBEsol, and then, with r²SCAN, the best at each charge that the defect held. A relaxation stops, often at its first step in the second functional, once it is predicted to gain under 4 meV more in the first or 8 meV in the second, and that gain is counted. One that runs out of steps may have up to 50 meV left. The size correction (after Kumagai and Oba) uses a static permittivity of 14.3 to 14.4 by axis.", "H₂ is taken as no richer than at 1000 K and 1 bar, and all else is at 0 K.", "Only its likeliest places were calculated, so a lower one may have been missed. Only the nearest neighbours are listed, so longer bonds may be left out.", "The remaining notes are on the crystal's structure and ground state.", "With spin–orbit coupling a gap in r²SCAN is usually too narrow, so it needn't be nearer the real one than the gap without."], "values": {"host_band_gap_eV": 1.15, "stable_charges": [1, -1], "transition_levels": [{"charges": "+1/-1", "above_valence_band_eV": 0.77, "below_conduction_band_eV": 0.38}], "formation_energy_with_fermi_level_at_valence_band_top_eV": {"+1": 1.21, "0": 2.32, "-1": 2.75}, "formation_energy_with_fermi_level_in_mid_gap_eV": 1.78, "growth_for_these_energies": {"favours_the_defect": "most", "chemical_potentials_from_elements_at_0_K_eV": {"H": -0.71}, "in_equilibrium_with": ["H₂ gas at 1000 K and 1 bar"]}, "capture_of_a_carrier": {"charge_before": 0, "captures": "electron", "zero_phonon_line_eV": 0.72, "relaxation_energy_eV": 0.31, "mean_phonon_energy_meV": 86, "huang_rhys_factor": null, "classical_barrier_to_nonradiative_capture_eV": 0.13, "emission_peak_if_radiative_eV": 0.41, "emission_width_at_300_K_eV": 0.4}}, "structure": {"cell": {"a": 5.73, "c": 11.554}, "sites": [["Be", "2a", 0, 0, 0], ["Zn", "2c", 0, 0.5, 0.25], ["Sn", "2b", 0, 0, 0.5], ["Sn", "2d", 0, 0.5, 0.75], ["As", "8g", 0.2119, 0.2362, 0.1197]], "relaxed_in": "r²SCAN", "starting_structure": "a calculated one from the Open Quantum Materials Database"}, "ground_state": {"method": "r²SCAN", "program": "our DFT code", "energy_above_hull_meV_per_atom": 5, "magnetic_order": "none"}, "notes_on_the_results": {"notes": ["Aligned by the mean electrostatic potential, HSE06's valence-band top lies 0.19 eV below r²SCAN's, and its conduction-band bottom 0.17 eV above r²SCAN's, whose gap is 0.79 eV with the supercell's settings. These values leave out spin–orbit coupling, which narrows the ground state's gap by 0.11 eV. Unless it is said below, a deep level stays put while those edges move, so its depth changes by that edge's shift.", "The level (+1/−1) takes more than one electron at once (negative U), and there the charge 0 lies 0.35 eV higher.", "At a charge of +1, it has 1 As at 1.53 Å. At a charge of −1, it has 1 As at 1.56 Å.", "At a charge of 0 the defect can capture an electron from the conduction-band bottom, which frees 0.72 eV. The atoms then move, by 3.3 amu^½ Å in mass-weighted distance, and give 0.31 eV to phonons, so the emission peaks at 0.41 eV. Of that relaxation, 0.04 eV is the correction for the cell's size, mostly for the ions' polarisation beyond it. The motion and its forces are only those within the cell. By the forces that set off that motion, the phonons' mean energy is 86 meV, and so the Huang–Rhys factor is 3.6. That makes the band 0.39 eV wide at half its height in the cold, and 0.40 eV at 300 K. The two states' parabolas cross 0.13 eV up, which is the classical barrier to capture without light. Any error in HSE06's gap passes into these energies. This capture is at the level (0/−1), 0.43 eV above the valence-band top and 0.72 eV below the conduction-band bottom. That isn't among the levels above, since the state at a charge of 0 misses being stable by 0.35 eV where it comes nearest. In that state, with one unpaired electron and 40% of the atoms' spin on one Sn, it has 1 As at 1.52 Å. Stiff modes rule the phonons' mean energy, and far softer ones the atoms' motion, so that Huang–Rhys factor can't be trusted. In our tests in GaN, this method's emission peaks were 0.15 to 0.9 eV too low.", "The remaining notes are on the crystal's structure and ground state.", "At its size, the gap in r²SCAN is typically 20 to 40% too narrow, by our tests, and can be under half the real one."]}, "run_times": {"this_property": ["Our DFT code, r²SCAN single point (8 atoms, 4×4×4 k-mesh): 10 s on 4 vCPUs (Intel Xeon Platinum 8488C).", "Our DFT code, HSE06 single point with band energies (8 atoms, 75 k-points, bands at 2 k-points): 56 s on 16 vCPUs (AMD EPYC).", "Our DFT code, r²SCAN single point with band energies (8 atoms, 5×5×5 k-mesh, bands at 4 k-points): 11 s on 4 vCPUs (Intel Xeon Platinum 8488C).", "Our DFT code, r²SCAN DFPT Γ-point phonons, permittivity and Born charges with their ground state (8 atoms, 200 k-points, further k-points of its own for the field's response): 5.3 min on 4 vCPUs (Intel Xeon 6975P-C).", "pydefect, finite-size charge corrections, 11 runs: 2 to 3 s each on 4 vCPUs, summing to 25 s.", "Its runs, timed or not, include those on the perfect crystal, and any on an element, but not those behind its hull of competing phases."]}}